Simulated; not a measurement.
{"formula": "Ce2S3", "space_group": "Pnma", "property": "magnetic ground state among collinear orders", "method": {"name": "r²SCAN", "program": "dft", "known_error": "On compounds of Ce, Yb and the actinides in our tests, it told rightly whether a magnet has a net moment or is an antiferromagnet in 29 of 41, and gave moments to 30 of 43 that have no magnetic order."}, "notes": ["The moments are spins alone, and a site's is that within a sphere whose radius is about 0.4 of its atom's shortest bond.", "A label such as Ce1 counts that element's sites, in the structure's order.", "The polarisation is averaged over about 0.1 eV.", "One compound that might be among its lowest competing phases, Ce₁₅S₂₂ (structure by analogy, space group C2/m, with 37 atoms in its primitive cell), went uncalculated, so the energy above the hull may be too low.", "r²SCAN leaves the 4f electron of trivalent Ce at the Fermi level, which can make an insulator a metal. A partly filled 4f shell has several states in r²SCAN, and a calculation can end in one that is up to 0.1 eV per atom above the lowest.", "r²SCAN can give a metal moments that are too large, or that the real one lacks, and can choose the wrong order.", "The moment on Ce is the spin alone, without the orbital moment, which opposes the spin and is usually larger."], "caution": "Some of these results are doubtful; see the notes after them.", "structure": {"cell": {"a": 7.572, "b": 4.098, "c": 15.665}, "sites": [["Ce", "4c", 0.1375, 0.25, 0.2074], ["Ce", "4c", 0.2631, 0.25, 0.9577], ["S", "4c", 0.0123, 0.25, 0.392], ["S", "4c", 0.1507, 0.25, 0.7803], ["S", "4c", 0.3732, 0.25, 0.5682]], "relaxed_in": "r²SCAN", "starting_structure": "a measured one from the Crystallography Open Database"}, "values": {"magnetic_order": "ferromagnetic", "kind_of_order_is_decided_in_this_method": false, "net_moment_μB_per_formula_unit": 2.0, "magnetisation_T": 0.19, "site_moments_μB": {"Ce1": 0.99, "Ce2": 0.95}, "spin_polarisation_at_fermi_level_percent": 89, "list_of_orders": [{"order": "spins opposed in all of the Ce1–Ce1 pairs at 4.01 Å, none of the Ce1–Ce2 pairs at 4.02 Å, none of the Ce1–Ce1 pairs at 4.10 Å, none of the Ce1–Ce2 pairs at 5.61 Å, all of the Ce1–Ce1 pairs at 5.74 Å and none of the Ce1–Ce2 pairs at 5.74 Å", "energy_meV_per_magnetic_atom": -12.4}, {"order": "spins opposed in none of the Ce1–Ce1 pairs at 4.01 Å, none of the Ce1–Ce2 pairs at 4.02 Å, all of the Ce1–Ce1 pairs at 4.10 Å, half of the Ce1–Ce2 pairs at 5.61 Å, all of the Ce1–Ce1 pairs at 5.74 Å and all of the Ce1–Ce2 pairs at 5.74 Å", "energy_meV_per_magnetic_atom": -11.9}, {"order": "spins opposed in half of the Ce1–Ce1 pairs at 4.01 Å, half of the Ce1–Ce2 pairs at 4.02 Å, all of the Ce1–Ce1 pairs at 4.10 Å, half of the Ce1–Ce2 pairs at 5.61 Å, half of the Ce1–Ce1 pairs at 5.74 Å and half of the Ce1–Ce2 pairs at 5.74 Å", "energy_meV_per_magnetic_atom": -11.8}, {"order": "parallel spins", "energy_meV_per_magnetic_atom": 0}]}, "ground_state": {"method": "r²SCAN", "program": "dft", "energy_above_hull_meV_per_atom": 0}, "notes_on_the_results": {"notes": ["By their coarse meshes of k-points, the list's energies can be several meV off.", "Learned potentials relaxed some other structures of this formula and put them higher, and DFT didn't calculate them, so one may still be lower.", "The magnetic order is undecided, since the lowest states are too close to rank with confidence. One of them has opposed spins and no net moment, and the values are for another. The pairs that S bridges at over 140° are Ce–S–Ce at 5.74 Å (157 to 158°) and 5.96 Å (159°).", "This is the lowest state found from 46 collinear starts. The list's distances and energies, per Ce, are from rougher runs with fewer k-points, on the structure relaxed from parallel spins. With the two compared states relaxed and with the full k-points, the best other state (spins opposed in all of the Ce1–Ce1 pairs at 4.01 Å, half of Ce1–Ce2 at 4.02 Å, none of Ce1–Ce1 at 4.10 Å, half of Ce1–Ce2 at 5.61 Å, all of Ce1–Ce1 at 5.74 Å and half of Ce1–Ce2 at 5.74 Å) lies 2.5 meV per Ce higher. The list leaves out further states, from −11.6 up.", "It isn't a half-metal: the minority spin has a gap of 1.41 eV, but the Fermi level lies 0.11 eV above it.", "The ground state's bands, in r²SCAN, touch or overlap only slightly, and that functional can close a real gap."]}}